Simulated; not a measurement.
{"formula": "Nb2O5", "space_group": "C2/c", "property": "a dopant's or impurity's charge states, levels and formation energy", "of": {"defect": "interstitial Mg"}, "series": ["Guests between the atoms in Nb2O5 (C2/c)", "Mg between the atoms in different crystals"], "results": {"r²SCAN": {"method": {"name": "r²SCAN supercell at one k-point, searched from several starting structures in PBEsol, corrected for its size, and set against HSE06's band edges, with the energies of the states that are stable or nearly so from a larger supercell of 168 atoms", "program": "VASP 6.6.1 for the supercells and the alignment of the band edges, and our DFT code for the host's permittivities, gap in HSE06 and competing phases, with our own scripts for the search, the relaxations and the size correction", "known_error": "As it's run here, against 10 measured levels of interstitials (all in Si or Ge), this method was 0.08 eV off on average, or 7% of the gap (18% at worst), where guessing mid-gap is 27% off. Any that it didn't find in the gap (2) count as at its edge. That passed our mark. The tests of the method as it's run here weren't blind: the calculation, and our rules for which values count, were refined after results on those cases had been seen, though nothing was fitted to them. Formation energies were checked only for 8 interstitial 3d metals in Si, and were 0.43 eV (16%) from measured ones on average, and mostly too low.", "formation_energies": "They are VASP's, all raised by 0.08 eV, which is our DFT code's difference from it on single points at a charge of +2, each with its own elements. That is because VASP's PAW files here are lighter."}, "values": {"host_band_gap_in_HSE06_eV": 4.06, "stable_charges": [2, 1, 0], "further_charges_may_be_stable": true, "transition_levels": [{"charges": "+2/+1", "rests_on": "the carrier's orbital in the distorted cell without it, which avoids self-interaction", "above_valence_band_eV": 3.74, "below_conduction_band_eV": 0.32}, {"charges": "+1/0", "above_valence_band_eV": null, "below_conduction_band_eV": null}], "formation_energy_with_fermi_level_at_valence_band_top_eV": {"+2": -5.86, "+1": -2.12, "0": null}, "formation_energy_with_fermi_level_in_mid_gap_eV": -1.8, "growth_for_these_energies": {"favours_the_defect": "most", "chemical_potentials_from_elements_at_0_K_eV": {"Mg": -3.52}, "in_equilibrium_with": ["solid Nb₁₂O₂₉ from the Materials Project", "solid MgNb₂O₆ from the Materials Project"]}, "unpaired_electrons": {"+2": 0, "+1": 1}, "capture_of_a_carrier": {"charge_before": 1, "captures": "hole", "zero_phonon_line_eV": 3.74, "relaxation_energy_eV": 0.55, "mean_phonon_energy_meV": 83, "huang_rhys_factor": 6.6, "classical_barrier_to_nonradiative_capture_eV": 4.62, "emission_peak_if_radiative_eV": 3.19, "emission_width_at_300_K_eV": 0.52}}, "bader_charges": {"method": "Bader's partition of r²SCAN's density in our DFT code, on VASP's structures and spins, in units of e. They are usually much smaller than formal charges.", "by_the_cell's_charge": {"+2": {"guest": 1.75, "nearest_neighbours": [{"element": "O", "count": 6, "mean_charge": -1.24, "in_the_perfect_crystal": -1.12}]}}}, "second_code": {"method": "Our DFT code repeated the stable states in r²SCAN as single points on VASP's structures and spins, with its own PAW files and its own energies of the elements. It then searched each for a lower electronic state, with the spin free and the atoms held. The structures, the band edges, any change in a larger supercell and any hydrogen-like estimate are taken from the first calculation, so those aren't checked. For a localised carrier only the closed shell at its structure was repeated, since its energy is taken from that.", "levels_above_valence_band": {"(+2/+1)": {"VASP_eV": 3.74, "dft_eV": 3.77, "difference_as_percent_of_the_gap": 0.8}}, "formation_energy_from_the_elements_in_mid_gap": {"VASP_eV": -5.39, "dft_eV": -5.32, "difference_as_percent": 1.4}, "search_by_charge": {"+2": "It found no state more than 0.05 eV lower."}}}, "HSE06": {"method": {"name": "HSE06 supercell at one k-point, with the atoms relaxed from where r²SCAN left them after a search in PBEsol, and corrected for its size, with r²SCAN's changes of energy in a larger supercell of 168 atoms", "program": "Our DFT code, after the semilocal runs in VASP 6.6.1, with our own scripts for the search, the relaxations and the size correction", "known_error": "As it's run here, against 9 measured levels of interstitials (all in Si or Ge), this method was 0.13 eV off on average, or 12% of the gap (28% at worst), where guessing mid-gap is 26% off. Any that it didn't find in the gap (2) count as at its edge. That missed our pass mark, since it lacked over a fifth of the levels. It gave no value for 1 more. The tests of the method as it's run here weren't blind: the calculation, and our rules for which values count, were refined after results on those cases had been seen, though nothing was fitted to them."}, "values": {"host_band_gap_eV": 4.08, "stable_charges": null, "transition_levels": [{"charges": "+2/+1", "above_valence_band_eV": null, "below_conduction_band_eV": null}, {"charges": "+1/0", "above_valence_band_eV": null, "below_conduction_band_eV": null}]}}, "DD-RSH-CAM": {"method": {"name": "DD-RSH-CAM supercell at one k-point, with the atoms relaxed from where r²SCAN left them after a search in PBEsol, and corrected for its size, with r²SCAN's changes of energy in a larger supercell of 168 atoms", "program": "Our DFT code, after the semilocal runs in VASP 6.6.1, with our own scripts for the search, the relaxations and the size correction", "known_error": "As it's run here, against 9 measured levels of interstitials (all in Si or Ge), this method was 0.23 eV off on average, or 20% of the gap (54% at worst), and mostly too high, where guessing mid-gap is 26% off. Any that it didn't find in the gap (2) count as at its edge. That missed our pass mark, since it lacked over a fifth of the levels. It gave no value for 1 more. The tests of the method as it's run here weren't blind: the calculation, and our rules for which values count, were refined after results on those cases had been seen, though nothing was fitted to them."}, "values": {"host_band_gap_eV": 4.82, "stable_charges": [2, 1, 0], "further_charges_may_be_stable": true, "transition_levels": [{"charges": "+2/+1", "above_valence_band_eV": 4.33, "below_conduction_band_eV": 0.49}, {"charges": "+1/0", "above_valence_band_eV": null, "below_conduction_band_eV": null}], "capture_of_a_carrier": {"charge_before": 1, "captures": "hole", "zero_phonon_line_eV": 4.33, "relaxation_energy_eV": 0.94, "mean_phonon_energy_meV": 92, "huang_rhys_factor": 10.2, "classical_barrier_to_nonradiative_capture_eV": 3.07, "emission_peak_if_radiative_eV": 3.39, "emission_width_at_300_K_eV": 0.71}}}}, "agreement": "The functionals r²SCAN and DD-RSH-CAM agree that this defect can turn positive (a donor level), and that it is stable at a charge of +2, +1 and 0. A level counts here however deep it is, and needn't dope the crystal. Further charges may be stable in each. The defect has no settled list of charges in HSE06. The one level that can be compared is (+2/+1): r²SCAN and DD-RSH-CAM put it 92% and 90% of the way up their gaps, and differ by 2% of the gap. Levels that aren't settled in r²SCAN, HSE06 and DD-RSH-CAM are left out of this comparison, and may differ more. These results aren't independent: the hybrids start from r²SCAN's structures and spins, or from each other's, and try no other charge, and r²SCAN takes HSE06's band edges.", "formation_energy_from_the_elements_in_mid_gap": {"about": "The guest comes from its element at 0 K, and any atom that it replaces returns to its own, so no compound limits their chemical potentials. The Fermi level is in the middle of HSE06's gap, and each method has its own lowest charge there. The elements have r²SCAN's structures and magnetic orders in each method, but for weak moments and moves worth under 0.05 eV, and any change that r²SCAN found in a larger supercell is added in each. Unless it's noted otherwise, the r²SCAN and rev-vdW-DF2 values are VASP's, shifted by our DFT code's difference from it on single points in r²SCAN. The HSE06 value comes from the same code and supercells as its levels, with no dispersion forces. The rev-vdW-DF2 value comes from single points in VASP on r²SCAN's structures and spins, at each charge within 0.5 eV of the lowest in r²SCAN. HSE06's and rev-vdW-DF2's formation energies haven't been checked against measurements.", "r²SCAN": {"program": "VASP, shifted towards our DFT code", "charge": 2, "energy_eV": -5.32}, "HSE06": {"program": "our DFT code", "charge": 2, "energy_eV": -5.21, "by_charge_with_fermi_level_at_valence_band_top_eV": {"+2": -9.29}}, "rev-vdW-DF2": {"program": "VASP, shifted towards our DFT code", "charge": 2, "energy_eV": -4.94}, "agreement": {"on_the_sign": "they agree", "spread_eV": 0.38, "spread_as_percent_of_the_mean_size": 7}}, "explaining_quantities": {"about": "These are for the first supercell, and the charges that came out stable, except those whose energy is only an estimate. Each functional relaxes from the last one's structure, and stops once it's predicted to gain under 8 meV more (16 in r²SCAN, after its first step), so distances may be a few hundredths of an Å off its own minimum, or still the last one's. One k-point can split bonds that should be equal, by as much as 6% for a soft centre in a narrow gap, and so a splitting of that size doesn't show a real distortion. A guest's move off its site may be false too. Orbitals are Kohn–Sham ones at the supercell's one k-point, which misses the band edges, and count from that functional's own valence-band top with no correction for the cell's charge, so they aren't transition levels. The nearest atoms needn't all be bonded.", "host_band_edges_on_r²SCAN's_structure_with_the_mean_potentials_aligned": {"r²SCAN": {"valence_band_top_eV": 0.0, "conduction_band_bottom_eV": 3.01}, "HSE06": {"valence_band_top_eV": -0.7, "conduction_band_bottom_eV": 3.36}}, "host_static_permittivity_in_r²SCAN_principal_values": [17.1, 30.3, 58.0], "r²SCAN": {"moments_and_shares": "within VASP's atomic spheres", "by_charge": {"+2": {"nearest_atoms_Å": {"O": [1.94, 1.94, 1.99, 2.04, 2.14, 2.17]}, "largest_move_of_a_host_atom_Å": 0.21, "the_cell's_moment_μB": 0, "highest_filled_orbital": {"eV": -0.15, "percent_on_the_guest": 0}, "lowest_empty_orbital": {"eV": 3.11, "percent_on_the_guest": 0}}, "+1": {"nearest_atoms_Å": {"O": [1.93, 1.94, 2.0, 2.03, 2.12, 2.18]}, "largest_move_of_a_host_atom_Å": 0.2, "percent_of_the_trapped_carrier_on_the_guest": 0}}}, "HSE06": {"moments_and_shares": "Hirshfeld's and Voronoi's, in our DFT code", "by_charge": {"+2": {"is_settled": false, "nearest_atoms_Å": {"O": [1.97, 1.98, 2.02, 2.02, 2.12, 2.2]}, "largest_move_of_a_host_atom_Å": 0.19, "the_cell's_moment_μB": 0, "highest_filled_orbital": {"eV": -0.17, "percent_on_the_guest": 0}, "lowest_empty_orbital": {"eV": 4.27, "percent_on_the_guest": 0}}}}, "DD-RSH-CAM": {"moments_and_shares": "Hirshfeld's and Voronoi's, in our DFT code", "by_charge": {"+2": {"nearest_atoms_Å": {"O": [1.96, 1.98, 2.01, 2.02, 2.1, 2.19]}, "largest_move_of_a_host_atom_Å": 0.19, "the_cell's_moment_μB": 0, "highest_filled_orbital": {"eV": -0.18, "percent_on_the_guest": 0}, "lowest_empty_orbital": {"eV": 5.05, "percent_on_the_guest": 0}}, "+1": {"nearest_atoms_Å": {"O": [1.96, 1.98, 2.02, 2.03, 2.09, 2.2]}, "largest_move_of_a_host_atom_Å": 0.19, "the_cell's_moment_μB": 1, "moment_on_the_guest_μB": 0.01, "highest_filled_orbital": {"eV": 3.35, "percent_on_the_guest": 0}, "lowest_empty_orbital": {"eV": 5.04, "percent_on_the_guest": 0}}}}}, "structure": {"host": {"relaxed_in": "r²SCAN", "relaxed_by": "our DFT code", "cell": {"a": 12.795, "b": 4.893, "c": 5.577, "beta": 104.55}, "sites": [["Nb", "8f", 0.1403, 0.2423, 0.2512], ["O", "4e", 0, 0.1056, 0.25], ["O", "8f", 0.1099, 0.4453, 0.9734], ["O", "8f", 0.2055, 0.07, 0.6279]], "starting_structure": "a measured one from the Crystallography Open Database"}, "defect_in_r²SCAN": {"supercell_vectors_Å": [[6.397, -7.339, 0.03], [-7.823, -2.446, 5.362], [-4.971, -7.339, -5.421]], "the_16_nearest_atoms_from_the_guest_by_charge_Å": {"+2": [["O", 0.6, -1.75, -0.58], ["O", -0.4, 0.87, -1.69], ["O", 1.7, 0.83, 0.62], ["O", -1.11, 1.46, 0.89], ["O", -0.04, -0.69, 2.02], ["O", -1.98, -0.89, 0.06], ["Nb", -1.19, 2.58, -0.58], ["Nb", 1.81, -0.09, 2.28], ["Nb", -1.92, -0.08, 2.22], ["Nb", -1.24, -2.65, -0.58], ["O", 0.65, 3.14, -0.55], ["Nb", -0.45, -0.13, -3.27], ["O", -1.45, -1.66, -2.63], ["Nb", 2.4, -2.46, -0.54], ["O", 2.44, 1.43, -2.05], ["Nb", 2.46, 2.45, -0.53]], "+1": [["O", 0.67, -1.7, -0.61], ["O", -0.38, 0.86, -1.7], ["O", 1.71, 0.82, 0.62], ["O", -1.08, 1.47, 0.89], ["O", -0.03, -0.72, 2.0], ["O", -2.01, -0.83, 0.1], ["Nb", -1.17, 2.58, -0.6], ["Nb", -1.91, -0.11, 2.18], ["Nb", 1.82, -0.1, 2.28], ["Nb", -1.17, -2.66, -0.58], ["O", 0.67, 3.13, -0.57], ["Nb", -0.43, -0.13, -3.29], ["O", -1.41, -1.68, -2.62], ["Nb", 2.42, -2.46, -0.55], ["O", 2.45, 1.41, -2.06], ["O", -2.9, 1.54, -1.23]]}}}, "notes": {"on all the methods": ["Charges from +2 to 0 were calculated, in a supercell of 70 atoms whose images lie 9.7 Å apart. There, at one mean-value k-point, away from Γ, VASP relaxed 31 defect structures with PBEsol, and then, with r²SCAN, the best at each charge that the defect held. A relaxation stops, often at its first step in the second functional, once it is predicted to gain under 4 meV more in the first or 8 meV in the second (16 after its first step), and that gain is counted. One that runs out of steps may have up to 50 meV left. The size correction (after Kumagai and Oba) uses a static permittivity of 17 to 58 by axis. Of the structures in PBEsol, 12 began from random places, at a charge of +2. Where PBEsol left other forms near the best there, the lowest few were relaxed in r²SCAN too. That stage found no clearly lower state that is counted.", "Only its likeliest places and some random ones were calculated, so a lower one may have been missed.", "A guest that takes a host atom's site, and leaves that atom between the others, can count as this defect too, but the search often misses such forms. The values aren't compared with those of the two as separate defects, which may cost less.", "Only the nearest neighbours are listed, so longer bonds may be left out.", "Every value leaves out spin–orbit coupling, which in r²SCAN hardly changes the host's gap.", "The host was relaxed with its symmetry kept. On a coarser k-mesh that both codes took, VASP's gap with the supercell's PAW files differs from our DFT code's in HSE06 by −0.085 eV (−2.1%), and in DD-RSH-CAM by −0.088 eV (−1.8%). The conduction-band bottom is set by our DFT code's gap, so depths below it from VASP's cells would change by as much against VASP's own.", "DD-RSH-CAM's share of exact exchange comes from the electronic permittivity in r²SCAN, and wasn't made self-consistent. Fitted to the screening in the random-phase approximation on r²SCAN's bands, its inverse range is 1.41 Å⁻¹.", "The search can still miss a lower structure. In 91 settled defects of a random sample, twelve further random starting structures at each charge that they held lowered the least energy at some Fermi level by over 0.1 eV in 11, in r²SCAN's first supercell. The median of those falls was 0.4 eV (17% of the gap), and the largest 1.9 eV. Counting unstable charges too, 27 of 424 states fell by over 0.1 eV. This record's values include no such further random structures.", "To scale any error here, 0.1 eV is 2.5% of this crystal's gap in HSE06. The tests and other runs of ours that the methods' notes cite mostly used earlier builds of the programs."], "on r²SCAN": ["Aligned by the mean electrostatic potential, HSE06's valence-band top lies 0.70 eV below r²SCAN's, and its conduction-band bottom 0.35 eV above r²SCAN's, whose gap is 3.01 eV with the supercell's settings. Unless it is said below, a deep level stays put while those edges move, so its depth changes by that edge's shift.", "With r²SCAN, VASP also relaxed the states that are stable or nearly so in a larger supercell, of 168 atoms whose images lie 12.8 Å apart, and corrected them likewise. That changed their energies by +0.03 eV at +2 and −0.05 eV at +1 with the electron trapped. The results include those changes, while the structures are the first cell's. Any other charge takes the change of the nearest one that was repeated without a trapped carrier. Counting from the valence-band top, the first cell alone gave (+2/+1) at 3.82 eV; (+1/0) not settled.", "At the level (+2/+1) the electron is localised on a single Nb (one with 6 O neighbours), though it is at the point of spreading. Its energy is taken from the orbital that it fills, in the distorted cell with that orbital empty, since r²SCAN would spread it out, and moves with the conduction-band bottom from r²SCAN to HSE06. The level (+1/0) isn't given: a further electron may well be held like the one before it, but this method can't show how deeply. It isn't known whether the defect can turn negative.", "At a charge of +2, it has 6 O at 1.94 to 2.17 Å. At a charge of +1 the defect has the localised electron. 56% of its orbital is on one Nb, with 11% on another Nb nearby. The first Nb's 6 bonds to O, of 1.81 to 2.28 Å, lengthen by between 0.00 and 0.12 Å.", "From its element at 0 K, whatever else that would form, it costs 3.52 eV less.", "At a charge of +1 the defect can capture a hole from the valence-band top, which frees 3.74 eV. The atoms then move, by 1.3 amu^½ Å in mass-weighted distance, and give 0.55 eV to phonons, so the emission peaks at 3.19 eV. That relaxation includes its change of −0.07 eV from the first supercell to the larger one in r²SCAN. Of the first supercell's 0.62 eV, 0.29 eV is the correction for the cell's size, mostly for the ions' polarisation beyond it. The motion and its forces are only those within the cell. By the forces that set off that motion, the phonons' mean energy is 83 meV, and so the Huang–Rhys factor is 6.6. That makes the band 0.50 eV wide at half its height in the cold, and 0.52 eV at 300 K. The two states' parabolas cross 4.6 eV up, which is the classical barrier to capture without light. Any error in HSE06's gap passes into these energies. Stiff modes rule the phonons' mean energy, so the Huang–Rhys factor is a lower bound. The hole is taken from its band's edge, though by this method it first traps itself in this crystal, by 0.42 eV, which would lower the zero-phonon line by as much. In our tests of an earlier version of this method in GaN, emission peaks were 0.15 to 0.9 eV too low, or 4 to 26% of its gap.", "These numbers aren't settled, and are only for information. With the Fermi level at the valence-band top, the formation energy came out at 1.93 eV or less at a charge of 0. A bound isn't a run's energy, but that of the next charge with a weakly bound carrier added.", "O₂ is taken as no richer than at 1000 K and 1 bar, and all else is at 0 K. With the Fermi level less than 2.93 eV above the valence-band top its energy is below zero, so it would form until it had pushed the Fermi level back.", "In such a compound of Nb, HSE06's gap may be too wide as well as too narrow, and the levels' depths err with it. The edges' error also passes into the formation energies of charged states, and of those with a shallow or localised carrier.", "The chemical potentials rest on energies at 0 K in r²SCAN, by our DFT code, of the elements, the host and any competing phases, each relaxed within its symmetry and searched for lower magnetic states in small cells. Those phases were picked from lists of known and predicted crystals by earlier calculations and learned potentials' estimates, so one may have been missed. Unmeasured cells that seem to be only the host with a little of the guest weren't counted."], "on HSE06": ["Our DFT code then relaxed the perfect cell and two of the defect's structures in HSE06, on the same lattice. The perfect cell's atoms moved by up to 0.11 Å, which gained 1.05 eV, and the defect's structures were given the same moves beforehand. The valence-band top and the gap of 4.08 eV are HSE06's by our DFT code for the crystal's own cell, whose atoms were relaxed likewise, but on a k-mesh and with its symmetry kept. That widened the gap by 0.02 eV.", "At each structure's end our DFT code searched for a lower electronic state, with the net spin free. The atoms were held in that search, so it can miss a state that is lower only once they have moved. For the states that count it found none more than 0.03 eV lower.", "With r²SCAN, VASP also relaxed the states that are stable or nearly so in a larger supercell, of 168 atoms whose images lie 12.8 Å apart, and corrected them likewise. That changed their energies by +0.03 eV at +2 and −0.05 eV at +1. HSE06 wasn't run in that cell, and its energies at those charges are given the same changes. Any other charge takes the change of the nearest one that was repeated without a trapped carrier. Where its own electron is spread and not trapped, that state takes the change of the one without it.", "As the Fermi level rises through the gap, the defect's charge seems to go from +2 to +1, then 0. (+2/+1) isn't settled: at a charge of +1, the study in r²SCAN, with self-interaction taken out, traps its electron, and the hybrid binds it less than that study does, and by under 0.6 eV if at all, starting from a structure from that study. (+1/0) isn't settled: at a charge of +1, the study in r²SCAN, with self-interaction taken out, traps its electron, and the hybrid binds it less than that study does, and by under 0.6 eV if at all, starting from a structure from that study. It isn't known whether the defect can turn negative.", "Counting from the valence-band top, the study from r²SCAN's energies, in HSE06's gap of 4.06 eV on r²SCAN's structure, has (+2/+1) at 3.74 eV; (+1/0) not settled. That study's energy at a charge of +1 isn't plain r²SCAN's, whose self-interaction tends to spread a carrier. The trapped electron's energy is taken from its orbital, as calculated in the same structure without that carrier.", "At a charge of +2, it has 6 O at 1.97 to 2.20 Å.", "The defect's own relaxation in HSE06 gained 0.07 eV at +2. With self-interaction taken out, the study in r²SCAN traps an electron 0.32 eV from the conduction-band bottom, at a charge of +1. Methods can differ by half an eV or more on such a carrier, even on one structure.", "These further numbers aren't settled. A state at a charge of +1 isn't counted, since a carrier is bound less than in r²SCAN with its self-interaction taken out. If it is counted, then by HSE06's own states, at +2 and +1, (+2/+1) lies 0.14 eV below the conduction-band bottom. The energy of so spread an electron depends on the cell. At its one k-point, the perfect crystal's lowest empty level lies 0.18 eV above the conduction-band bottom, and the electron gains up to 0.15 eV by exchange with itself.", "In such a compound of Nb, HSE06's gap may be too wide as well as too narrow, and the levels' depths err with it."], "on DD-RSH-CAM": ["Our DFT code then relaxed the perfect cell and two of the defect's structures in DD-RSH-CAM, on the same lattice. The perfect cell's atoms moved by up to 0.15 Å, which gained 1.89 eV, and the defect's structures were given the same moves beforehand. The valence-band top and the gap of 4.82 eV are DD-RSH-CAM's by our DFT code for the crystal's own cell, whose atoms were relaxed likewise, but on a k-mesh and with its symmetry kept. That hardly changed the gap. DD-RSH-CAM's share of exact exchange falls from 100% at short range to 18% at long range, which is the inverse of the crystal's electronic permittivity, and is half way between at 0.3 Å. Where a band edge is made of d levels whose shell isn't full, DD-RSH-CAM's gap can be far too wide: by 1 to 3 eV in the monoxides from MnO to NiO (Liu et al., 2020, J. Phys.: Condens. Matter 32, 015502). In our tests it is 0.7 eV too wide in TiO₂, whose shell is empty, and in LiCoO₂, whose cobalt has no moment, it is 6.5 eV where HSE06 gives 4.2.", "At each structure's end our DFT code searched for a lower electronic state, with the net spin free. The atoms were held in that search, so it can miss a state that is lower only once they have moved. For the states that count it found none more than 0.03 eV lower.", "With r²SCAN, VASP also relaxed the states that are stable or nearly so in a larger supercell, of 168 atoms whose images lie 12.8 Å apart, and corrected them likewise. That changed their energies by +0.03 eV at +2 and −0.05 eV at +1. DD-RSH-CAM wasn't run in that cell, and its energies at those charges are given the same changes. Any other charge takes the change of the nearest one that was repeated without a trapped carrier. Where its own electron is spread and not trapped, that state takes the change of the one without it.", "As the Fermi level rises through the gap, the defect's charge goes from +2 to +1, then 0. (+2/+1) lies 4.33 eV above the valence-band top and 0.49 eV below the conduction-band bottom. (+1/0) isn't settled: at a charge of 0, a further electron may well be held like the one before it, but this method can't show by how much. It isn't known whether the defect can turn negative.", "Counting from the valence-band top, the study from r²SCAN's energies, in HSE06's gap of 4.1 eV, has (+2/+1) at 3.74 eV; (+1/0) not settled. That puts (+2/+1) 0.32 eV below HSE06's conduction-band bottom. That study's energy at a charge of +1 isn't plain r²SCAN's, whose self-interaction tends to spread a carrier. The trapped electron's energy is taken from its orbital, as calculated in the same structure without that carrier.", "At a charge of +2, it has 6 O at 1.96 to 2.19 Å. At a charge of +1, with one unpaired electron and 69% of the atoms' spin on one Nb, it has 6 O at 1.96 to 2.20 Å.", "The defect's own relaxation in DD-RSH-CAM gained 0.14 eV at +2 and 0.18 eV at +1. With self-interaction taken out, the study in r²SCAN traps an electron 0.32 eV from the conduction-band bottom, at a charge of +1. Methods can differ by half an eV or more on such a carrier, even on one structure.", "At a charge of +1 the defect can capture a hole from the valence-band top, which frees 4.33 eV. The atoms then move, by 1.3 amu^½ Å in mass-weighted distance, and give 0.94 eV to phonons, so the emission peaks at 3.39 eV. Of that relaxation, 0.32 eV is the correction for the cell's size, mostly for the ions' polarisation beyond it. The motion and its forces are only those within the cell. By the forces that set off that motion, the phonons' mean energy is 92 meV, and so the Huang–Rhys factor is 10. That makes the band 0.69 eV wide at half its height in the cold, and 0.71 eV at 300 K. The two states' parabolas cross 3.1 eV up, which is the classical barrier to capture without light. Any error in DD-RSH-CAM's gap passes into these energies. Stiff modes rule the phonons' mean energy, so the Huang–Rhys factor is a lower bound. This hybrid's light, as it's calculated here, wasn't checked against measurement."]}, "run_times": ["HSE06 single point, with a search for lower states, in our DFT code (70 atoms): 511 s on 8 vCPUs (Intel Xeon).", "HSE06 relaxation, with a search for lower states, in our DFT code, 3 runs (70 to 71 atoms): 240 to 1,341 s each on 8 vCPUs (AMD EPYC, Intel Xeon).", "HSE06 band edges of the host in our DFT code (14 atoms): 23 s on 16 vCPUs (AMD EPYC).", "HSE06 relaxation of the host's own cell in our DFT code (14 atoms): 71 s on 8 vCPUs (AMD EPYC).", "HSE06 band edges of the host in our DFT code (14 atoms): 105 s on 8 vCPUs (Intel Xeon).", "DD-RSH-CAM single point, with a search for lower states, in our DFT code, 2 runs (70 to 71 atoms): 277 to 468 s each on 8 vCPUs (AMD EPYC, Intel Xeon).", "DD-RSH-CAM relaxation, with a search for lower states, in our DFT code, 3 runs (70 to 71 atoms): 661 to 1,349 s each on 8 vCPUs (AMD EPYC, Intel Xeon).", "DD-RSH-CAM band edges of the host in our DFT code (14 atoms): 26 s on 16 vCPUs (AMD EPYC).", "DD-RSH-CAM relaxation of the host's own cell in our DFT code (14 atoms): 243 s on 8 vCPUs (Intel Xeon).", "DD-RSH-CAM band edges of the host in our DFT code (14 atoms): 176 s on 8 vCPUs (Intel Xeon).", "HSE06 single point of a reference in our DFT code (2 atoms): 24 s on 8 vCPUs (AMD EPYC).", "r²SCAN single point, with a search for lower states, in our DFT code, 3 runs (70 to 71 atoms): 58 to 108 s each on 8 vCPUs (AMD EPYC, Intel Xeon).", "r²SCAN single point of a reference in our DFT code (2 atoms): 4 s on 8 vCPUs (AMD EPYC)."]}